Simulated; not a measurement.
{"formula": "Eu4Ge3Si", "space_group": "Pmm2", "property": "electric field gradients and quadrupole couplings", "method": {"name": "r²SCAN", "program": "dft", "known_error": "In our tests on 74 crystals, none a known magnet or with a U, 83 quadrupole couplings lay typically 10% from the measured ones, but small ones can be far off, and in four salts with nearly degenerate d orbitals Fe's Mössbauer splittings were mostly 1.6 to 3 times too large."}, "notes": ["The gradients are for atoms at rest. Vzz is the tensor's principal value of largest size. A coupling is the size of eQVzz/h, for the isotope's tabulated quadrupole moment Q (Stone, IAEA, INDC(NDS)-0833, 2021). A site's number counts its element's sites in the structure's order.", "Spin–orbit coupling is left out, which can move the gradients at and beside Eu. In our tests it moved some heavy elements' by next to nothing, and Bi's in Bi₂Se₃ by over half.", "We haven't compared a gradient at Eu with measurement, so the known error doesn't cover it.", "The gradients are those of the magnetic state, whose order, uneven filling of the orbitals or slight distortion can give a site a gradient or an asymmetry that the structure's symmetry forbids. Where it makes a site's atoms differ, the largest is given. An NQR line leaves out the hyperfine field of that order, which would split it.", "The remaining notes are on the crystal's structure and ground state.", "r²SCAN puts Eu's filled 4f levels too high, which narrows the gap of a compound of divalent Eu or closes it, and its volume can be 5% too small.", "r²SCAN can choose the wrong magnetic order in a metal."], "caution": "Some of these results are doubtful; see the notes after them.", "structure": {"cell": {"a": 4.026, "b": 4.606, "c": 11.146}, "sites": [["Eu", "1a", 0, 0, 0], ["Eu", "1b", 0, 0.5, 0.4997], ["Eu", "1c", 0.5, 0, 0.2791], ["Eu", "1d", 0.5, 0.5, 0.7824], ["Ge", "1a", 0, 0, 0.7124], ["Ge", "1b", 0, 0.5, 0.2092], ["Ge", "1c", 0.5, 0, 0.5675], ["Si", "1d", 0.5, 0.5, 0.0715]], "relaxed_in": "r²SCAN", "starting_structure": "a guess, made by putting other elements into another crystal's structure, and relaxing or resizing it with learned potentials"}, "values": {"sites": {"Eu1": {"Vzz_1e21_V_per_m2": -3.53, "asymmetry": 0.35, "Vzz_axis": "along a", "isotope": "151Eu", "quadrupole_coupling_size_MHz": 77.0, "highest_NQR_line_MHz": 22.6}, "Eu2": {"Vzz_1e21_V_per_m2": -3.45, "asymmetry": 0.37, "Vzz_axis": "along a", "isotope": "151Eu", "quadrupole_coupling_size_MHz": 75.4, "highest_NQR_line_MHz": 22.0}, "Eu3": {"Vzz_1e21_V_per_m2": -3.04, "asymmetry": 0.1, "Vzz_axis": "along a", "isotope": "151Eu", "quadrupole_coupling_size_MHz": 66.3, "highest_NQR_line_MHz": 19.8}, "Eu4": {"Vzz_1e21_V_per_m2": -3.09, "asymmetry": 0.17, "Vzz_axis": "along a", "isotope": "151Eu", "quadrupole_coupling_size_MHz": 67.5, "highest_NQR_line_MHz": 20.1}, "Ge1": {"Vzz_1e21_V_per_m2": -10.6, "asymmetry": 0.63, "isotope": "73Ge", "quadrupole_coupling_size_MHz": 50.3, "highest_NQR_line_MHz": 8.11}, "Ge2": {"Vzz_1e21_V_per_m2": -9.2, "asymmetry": 0.72, "isotope": "73Ge", "quadrupole_coupling_size_MHz": 43.6, "highest_NQR_line_MHz": 6.96}, "Ge3": {"Vzz_1e21_V_per_m2": -10.6, "asymmetry": 0.59, "isotope": "73Ge", "quadrupole_coupling_size_MHz": 50.2, "highest_NQR_line_MHz": 8.13}, "Si": {"Vzz_1e21_V_per_m2": -3.77, "asymmetry": 0.83}}}, "ground_state": {"method": "r²SCAN", "program": "dft", "energy_above_hull_meV_per_atom": 4, "magnetic_order": "ferromagnetic"}, "notes_on_the_results": {"notes": ["At Ge1, Ge2, Ge3 and Si, a coarser mesh of k-points may change the gradient by up to a quarter, or by 0.04 × 10²¹ V/m² where it is small.", "Where the asymmetry is near 1, Vzz's sign and axis say little."]}, "run_times": {"this_property": ["r²SCAN single point with electric field gradients, 2 runs (8 atoms, spin-polarised): 1.7 min (880 k-points) and 3.1 min (1,800 k-points) on 16 vCPUs (AMD EPYC)."]}}